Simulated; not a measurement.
{"formula": "Ti4Ir2Pd3", "space_group": "C2/m", "property": "orbital make-up of the electronic states", "method": {"name": "r²SCAN, with Löwdin's projections of the states", "program": "our DFT code", "known_error": "In our tests on 61 crystals, our DFT code and VASP agreed within 0.05 eV on a centre and 1 point on a share nine times in ten, but another choice of orbitals often changes a share by 10 to 60% of itself, and typically moves a centre by 0.1 eV, or by 0.3 for an early metal's d and 0.7 for a metal's p."}, "notes": ["Our DFT code projects the states on free atoms' orbitals, made orthogonal by Löwdin's method, and our own script averages over energy, so counts and shares are approximate.", "A shell's centre is the mean energy of the middle 80% of its filled states, over all its element's atoms, and its marks are the means around their 10% and 90% points. Its count includes its share of the bonds, so a formally empty shell has one too.", "Energies are from the Fermi level, and states are counted down to −12 eV, or −17 for Ti 3d. A shell may have gaps between its marks, so its centre is a mean and needn't be a level. Weight in a distant band can pull a mark far out, and the centre too.", "Densities of states are of both spins, and are converged to about 5%, except beside narrow peaks and in dips. Those at the Fermi level are averaged over about 0.1 eV, so beside a steep edge they take in its tail.", "The rest of the states lies in shells that aren't named, such as most elements' outer s, or in no orbital, as between the atoms. Most metals' empty p shells aren't projected on, so their neighbours' counts and shares take in part of that weight.", "These states are calculated without spin–orbit coupling, which would split Ir 5d."], "caution": "The crystal's structure or ground state is in some doubt; see the notes after the results.", "structure": {"cell": {"a": 8.209, "b": 4.068, "c": 8.305, "beta": 99.87}, "sites": [["Ti", "4i", 0.0257, 0, 0.3382], ["Ti", "4i", 0.3384, 0, 0.1158], ["Ir", "4i", 0.3202, 0, 0.7928], ["Pd", "2a", 0, 0, 0], ["Pd", "4i", 0.3375, 0, 0.4384]], "relaxed_in": "r²SCAN", "starting_structure": "a calculated one from the Alexandria database"}, "values": {"filled_shells": {"Ti 3d": {"electrons_per_atom": 2.8, "centre_eV": -2.44, "lower_mark_eV": -5.0, "upper_mark_eV": -0.3}, "Ir 5d": {"electrons_per_atom": 8.0, "centre_eV": -3.36, "lower_mark_eV": -5.1, "upper_mark_eV": -1.7}, "Pd 4d": {"electrons_per_atom": 9.2, "centre_eV": -3.75, "lower_mark_eV": -5.2, "upper_mark_eV": -1.8}}, "states_at_the_fermi_level_per_eV_per_atom": 0.8, "mean_states_per_eV_per_atom_in_ranges_from_the_fermi_level": {"−1.5 to 0 eV": 0.62, "−0.3 to 0 eV": 0.77, "0 to 0.3 eV": 0.85, "0 to 1.5 eV": 1.1}, "shares_at_the_fermi_level_percent": {"Ti 3d": 64, "Pd 4d": 12, "Ir 5d": 8, "the rest": 16}, "states_at_the_fermi_level_per_eV_per_atom_of_its_element": {"Ti 3d": 1.16, "Ir 5d": 0.3, "Pd 4d": 0.29}}, "ground_state": {"method": "r²SCAN", "program": "our DFT code", "energy_above_hull_meV_per_atom": 75, "magnetic_order": "ferromagnetic", "kind_of_order_is_decided_in_this_method": false}, "notes_on_the_results": {"notes": ["Within 1.5 eV of the Fermi level the density of states, per eV and atom and averaged over about 0.1 eV, is highest (1.51) at the upper end of that range. Within 1.5 eV of the Fermi level it is lowest (0.44) at −1.40 eV.", "The remaining notes are on the crystal's structure and ground state.", "The magnetic order is undecided, since the lowest states are too close to rank with confidence. DFT often gives a metal weak moments that the real one lacks, so this one's may not be real."]}, "run_times": {"this_property": ["Our DFT code, r²SCAN single point with density of states (9 atoms, 500 k-points, 2,592-point k-mesh for the density of states, spin-polarised): 65 s on 16 vCPUs (AMD EPYC)."]}}